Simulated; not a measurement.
{"formula": "Ta4Ni3S16", "space_group": "C2/m", "property": "one free layer's structure and bands, and the energy to peel it off the crystal", "method": {"name": "r²SCAN+rVV10", "program": "dft", "known_error": "In our tests its exfoliation energies lay within the wide scatter of measurements for three crystals and 35% under the one measurement for a fourth, and of gapless layers only graphene has been compared, whose work function it put 0.3 eV too low."}, "notes": ["The layer's values leave out spin–orbit coupling.", "The shortest contact between the crystal's layers is S–S.", "The layer was relaxed with about 14 Å of vacuum between its images, keeping its symmetry, and wasn't tested for distortions or unstable vibrations. Its cell is converged to about 0.3% by its stress, with any steps made between relaxations in fixed cells.", "The space group and the ground state are the bulk crystal's, as are the sizes of the errors in the later notes, though their warnings about the method hold for the layer too."], "caution": "The crystal's structure or ground state is in some doubt; see the notes after the results.", "structure": {"free_layer": {"layer_group_in_its_standard_setting": "c2/m11", "cell": {"a": 3.349, "b": 21.582, "gamma": 94.45}, "columns": ["element", "x", "y", "height_Å"], "atoms": [["Ni", 0.1513, 0.3026, -0.283], ["Ni", 0.0, 0.0, 0.0], ["Ni", 0.8487, 0.6974, 0.283], ["Ta", 0.7106, 0.4212, -0.264], ["Ta", 0.5746, 0.1492, -0.137], ["Ta", 0.4254, 0.8508, 0.137], ["Ta", 0.2894, 0.5788, 0.264], ["S", 0.6695, 0.339, -1.73], ["S", 0.9196, 0.8392, -1.709], ["S", 0.2414, 0.4829, -1.446], ["S", 0.1058, 0.2117, -1.438], ["S", 0.0422, 0.0844, -1.36], ["S", 0.8096, 0.6192, -1.282], ["S", 0.477, 0.954, -1.145], ["S", 0.3724, 0.7449, -0.92], ["S", 0.6276, 0.2551, 0.92], ["S", 0.523, 0.0459, 1.145], ["S", 0.1904, 0.3808, 1.282], ["S", 0.9578, 0.9156, 1.36], ["S", 0.8942, 0.7883, 1.438], ["S", 0.7586, 0.5171, 1.446], ["S", 0.0804, 0.1608, 1.709], ["S", 0.3305, 0.661, 1.73]], "relaxed_in": "r²SCAN+rVV10"}, "bulk_crystal": {"cell": {"a": 19.066, "b": 3.355, "c": 15.29, "beta": 118.48}, "sites": [["Ni", "2a", 0, 0, 0], ["Ni", "4i", 0.1631, 0, 0.7079], ["Ta", "4i", 0.2822, 0, 0.4136], ["Ta", "4i", 0.4196, 0, 0.1448], ["S", "4i", 0.0151, 0, 0.2619], ["S", "4i", 0.1129, 0, 0.5363], ["S", "4i", 0.1157, 0, 0.9907], ["S", "4i", 0.1831, 0, 0.8678], ["S", "4i", 0.2403, 0, 0.2451], ["S", "4i", 0.3163, 0, 0.6019], ["S", "4i", 0.4256, 0, 0.3131], ["S", "4i", 0.4592, 0, 0.8876]], "relaxed_in": "r²SCAN+rVV10", "starting_structure": "a guess, made by putting other elements into a known structure and scaling its cell"}}, "values": {"exfoliation_energy_meV_per_Å2": 20.5, "exfoliation_energy_meV_per_atom": 64, "layer_band_gap_eV": 0.0, "layer_work_function_eV": 5.68, "layer_magnetic_order": "none", "layer_thickness_between_outermost_nuclei_Å": 3.46, "layer_strain_when_freed_percent": {"least": -0.2, "greatest": -0.1}, "layer_spacing_in_the_crystal_Å": 5.95, "shortest_contact_between_layers_Å": 3.33}, "ground_state": {"method": "r²SCAN+rVV10", "program": "dft", "energy_above_hull_meV_per_atom": 61, "magnetic_order": "none"}, "notes_on_the_results": {"notes": ["The layer's bands touch or nearly do, so in this method any gap is under 0.05 eV.", "The remaining notes are on the crystal's structure and ground state.", "The ground state's bands, in r²SCAN+rVV10, touch or overlap only slightly, and that functional can close a real gap."]}, "run_times": {"this_property": ["r²SCAN+rVV10 single point, 14 runs (23 atoms): from 9 s (18 k-points, cell with vacuum) to 1.8 min (561 k-points) on 16 vCPUs (AMD EPYC), summing to 14 min.", "r²SCAN+rVV10 relaxation in a fixed cell, 4 runs (23 atoms, 51 k-points, cell with vacuum): from 36 s (5 steps) to 50 s (7 steps) on 16 vCPUs (AMD EPYC), summing to 2.8 min.", "r²SCAN+rVV10 single point with band energies, 3 runs (23 atoms, 18 k-points, cell with vacuum): from 21 s (bands at 18 k-points) to 36 s (bands at 59 k-points) on 16 vCPUs (AMD EPYC), summing to 78 s.", "Together these used 4.8 vCPU-hours."]}}